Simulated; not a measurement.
{"title": "Selective deposition: Hf(NMe₂)₄ [tetrakis(dimethylamido)hafnium] on a layer of the inhibitor Si(nPr)(OMe)₃ [trimethoxy(propyl)silane] on bare Pt(111)", "layer": {"each_molecule_binds_by": "Si(nPr)(OMe)₃ → SiC₆H₁₅O₃* + ½ H₂", "molecules_in_the_full_cell": 3, "molecules_per_nm2": 1.8, "note": "The layer is taken as given here, whether or not it would form and last at a process's temperature."}, "notation": "A star marks what is bound to the surface, and an inhibitor's group is written as its formula in square brackets.", "series": [{"series": "Selective deposition: Hf(NMe₂)₄ [tetrakis(dimethylamido)hafnium] on a layer of Si(nPr)(OMe)₃ [trimethoxy(propyl)silane] on each surface", "what_changes": "the surface"}, {"series": "Selective deposition: each precursor on a layer of Si(nPr)(OMe)₃ [trimethoxy(propyl)silane] on bare Pt(111)", "what_changes": "the precursor"}, {"series": "Selective deposition: Hf(NMe₂)₄ [tetrakis(dimethylamido)hafnium] on a layer of each inhibitor on bare Pt(111)", "what_changes": "the inhibitor"}], "method": {"slab": "The slab was cut from the bulk crystal, with 4 atomic layers. The lowest 2 are held at the bulk's places. Its pattern was then repeated in a wider cell. Learned potentials proposed the layer's packing. For this record DFT relaxed all but the 50 held atoms of the slab's 175 (Pt₁₀₀Si₃C₁₈H₄₅O₉), in a periodic cell of 13.88 by 13.88 Å at 120° (1.67 nm²) that is 30 Å high. Those atoms and that height are the full layer's.", "dft": "Plane-wave PAW DFT, with a cutoff of 570 eV (around which the plane waves fade out), a 2×2 mesh of k-points shifted from Γ by 0.5 and 0.5 of a step, Gaussian smearing of 0.2 eV and a dipole correction. Each gas is one molecule in a box, at the same cutoff. Structures were converged on r²SCAN+rVV10's own forces, to 0.05 eV/Å, or at worst 0.1, unless a doubt says otherwise, by our optimiser, in which a learned potential only chooses the next point. Each energy is then a single point with a search for lower electronic states, magnetic ones included. The values in optB88-vdW and rev-vdW-DF2 are such single points on r²SCAN+rVV10's structures, and not those methods' own minima or saddles.", "search": "The structures were proposed by the potential PET-MAD (PET-MAD-S 1.6, learned from r²SCAN without spin), with D3(BJ) added. For binding, the whole precursor was dropped on the layer from up to 28 starts, and the lowest were briefly annealed with the layer. A reaction's own start counts as bound too, unless the potential's way in to it has a hump that would hinder it. A lower start behind such a hump is noted, or listed as a reaction if it binds by over 1.8 eV. Each search's energies count from the lowest, in DFT, of a few forms of the layer alone, among them any lower one that it had itself made. These reactions were searched, unless a note says otherwise: the sort that is fastest on the clean face and up to two others, at the roomiest places that the layer leaves, and the likeliest of a few sorts of attack on the inhibitor. For each, the precursor was lowered into the layer from up to 28 starts, held with its bonds half made, and annealed. The lowest structures were climbed to saddles, or scanned along those bonds. Where the top was low, the precursor was also drawn back out by stages, to look for a higher point on its way in. DFT then converged the best path's top and its products, but didn't follow the path between them. A saddle has a negative curvature in DFT along the reacting bonds, and may have soft unstable motions besides. Where none was reached, the top is a structure that springs held, without the springs' energy, which can lie above or below the true saddle. Where the way in has a top too, the values are for the one whose free energy at 500 K is estimated to be higher, and each rate takes whichever is higher by its own method and temperature. A second learned potential also annealed some of the best structures, and its structure is used where DFT found that clearly lower. A lower pose or path, or another reaction altogether, may exist.", "states": "All of these are r²SCAN+rVV10's, unless a key names another method. An atom's number is its place in the cell, and a bonded neighbour is any atom within about 1.3 times the sum of the covalent radii, which at a saddle can be a mere contact. Energies count from the surface before the step, with any arriving gas far away. The dipole is the whole cell's, and is positive where its positive end is on top. The room above a site is the mean distance to the inhibitors' nearest heavy atom from points 1.5, 3 and 4.5 Å above it, each counted up to 6 Å. Positions are those of the precursor and the atoms that hold it, with the vacuum along +z.", "rates": "Rates are by transition-state theory, from each named method's energies on r²SCAN+rVV10's structures, with a value for each temperature. The spread is the range of the methods' logarithms. rev-vdW-DF2 and optB88-vdW are close kin, so their agreement shows little. Gases are ideal, with their translation, rigid rotation, symmetry number and spin. Estimated vibrations come from a rule of ours, which turns a gas's rigid motions into soft vibrations and is fitted to calculated ones, so their prefactors are only typical ones. On 919 calculated states, most of them outside that fit, it misses the free energy's thermal part by 12% on average (about 13-fold in a rate at 280 °C), and by far more with bulky ligands, so it's shifted to match a like calculated state where there is one. For a bulky precursor that is bonded or reacting on an insulator's layer, that shift instead comes from fits of ours to how tightly its structure is held, made on about 4,000 calculated states. With each face left out in turn, they miss those states' thermal part by 5% on average (about threefold in a rate at 250 °C). They're less sure in the most crowded states, and at a top that is no saddle. On a conductor's layer the same fits are used, and are less sure, since they were made on insulators. They're corrected there by half of their mean miss on the clean face, for that precursor or else for others. Every site is taken to cover 0.2 nm², to match the calculated one, to ignore its neighbours and to trap each molecule that strikes it while it's empty. Desorption follows from that by detailed balance. “At once” marks a constant over kT/h, about 10¹³ s⁻¹, where this theory fails and no spread is given. A reaction's rate is how fast an unreacted site is converted for good, if that were its only reaction. A product can fall back until its by-product leaves, or until a further step uses it up, which is assumed to take a second. Only the time that a site spends unreacted is counted, so a rate can exceed that step's. An H atom that splits off an arriving molecule on a metal is assumed not to return. The rate includes the wait for a molecule, so it can't exceed the collisions, and methods that all reach that limit may still differ on the barrier. Tunnelling, other conformers and a weakly bound molecule's free gliding are left out, so the spread isn't the whole error. These are single steps on an ideal face, and not rates of growth."}, "known_errors": ["This method's transition states missed our check against measurements: r²SCAN+rVV10 put 18 of 19, mostly of small molecules on silicon and metals, lower against the gas than experiments do, and was off by 0.38 eV on average (76% of their mean size, or 3.7 decades in a rate at 250 °C), and rev-vdW-DF2 by 0.30 eV (59%). A second check judged r²SCAN+rVV10's mean errors by pass marks that we fixed beforehand. Its measurements are mostly of small molecules, and its desorptions mostly of weakly bound ones, near 200 K. The 55 free-energy barriers to desorption from metals were 22% off, mostly too high, which passes, but is no better than guessing one value for all (rev-vdW-DF2 was 30% off, mostly too low, and misses). Without Au and Ag r²SCAN+rVV10's error is 32%, which would miss. The 31 on bare oxides and graphite were 18% off, which passes (rev-vdW-DF2 was 29% off, and misses). The 20 prefactors of desorption were 1.5 decades off, mostly too high, which only just passes, but is no better than guessing one value for all. The 16 free-energy barriers to a first reaction on metals were 26% off, mostly too low, which misses (rev-vdW-DF2 was 26% off, mostly too low, and misses). The 14 free-energy barriers to a layer's decomposition on metals were 51% off, mostly too high, which misses, and is no better than guessing one value for all (rev-vdW-DF2 was 50% off, and misses). The worst was four times too high, in a perfect layer that left its fragments no free site, and 3 more layers gave no value. The 10 chances that a precursor reacts at a collision were 4.2 decades off, too high in 8, which misses, and is no better than guessing one value for all (rev-vdW-DF2 was 4.0 decades off, too high in 8, and misses). About half of those references are our estimates from the dose that saturates a face, whereas the calculation is for its best site. The 12 chances that H₂ or CH₄ reacts at a collision with a metal were 1.6 decades off, too high in 12, which passes (rev-vdW-DF2 was 1.0 decades off, too high in 10, and passes). The 43 full layers' densities were 27% off, which misses. On metals the outcome was right for 42 of 43 molecules that react on heating, and 18 of 27 that leave whole, which misses. Another 5 of its slowest cases hadn't ended. No rate was checked for a precursor of Mo, Ru or Hf, on a native oxide, or for any precursor on a layer.", "The layer is one packing in a small periodic cell, on an ideal slab, and a missing molecule repeats in every cell. A real layer has a range of gaps, and boundaries and dirt, and can spread aside to make room. A co-reactant can also change it, as by hydrolysing a silane's remaining ligands. So these numbers don't say whether a real film grows. No barrier in a layer has been checked against a measurement.", "Forty cases on layers were searched again, from another seed and with twice the effort. In r²SCAN+rVV10, 76 bound states moved by 0.06 eV on average (5% of the binding), and three were lower by 0.2 to 0.9 eV. 126 reactions' tops moved by 0.15 eV (13% of their mean distance from the gas's level): 12 were lower by 0.2 to 1.3 eV, and 14 higher by 0.2 to 1.0. So the fastest rate at 250 °C moved over a hundredfold on 17 of 75 faces. Both searches share their potentials and their rules for sites, and can miss the same path.", "Outside the rates, energies are electronic ones, extrapolated to no smearing, with no zero-point, thermal or entropy terms and no spin–orbit coupling. They hold for this slab and coverage, and the slab's size wasn't varied for this case.", "These are calculated steps on ideal slabs, and no forecast of whether or where a film grows, even where the methods agree. A rule that we built on such steps called 22 of 50 published cases of selective deposition rightly (44%), where always saying “no selectivity” gets 25."], "on_the_full_layer": {"the_layer_alone": {"room_above_the_roomiest_site_Å": 2.7, "work_function_eV": 3.71, "dipole_e_Å": 1.95}, "binding": {"value": {"quantity": "adsorption energy of the whole precursor, which is negative where it binds", "eV": {"r²SCAN+rVV10": -0.96, "optB88-vdW": -1.01, "rev-vdW-DF2": -0.6}, "agreement": "The slab's 3 methods with dispersion agree on the sign, and span 0.41 eV, or 43% of r²SCAN+rVV10's value."}, "held_by": "bonding of its H to the face's Pt and bonding of its Hf to an inhibitor's O", "shortest_distances_Å": {"its Hf to an inhibitor's O": 2.37, "its H to the face's Pt": 1.71}, "height_of_its_Hf_above_the_undisturbed_layer's_highest_heavy_atom_Å": 0.1, "bader_charge_of_the_bound_molecule_e": 0.5}, "reactions": [{"sort": "scission of one of its C–H bonds", "equation": "Hf(NMe₂)₄ → C₈H₂₃HfN₄* + H*, by C–H scission", "outcome": "DFT converged a saddle, which in the learned potential leads from the whole precursor to the products. On the way in between the inhibitors, the potential found no hump that lay above both its own top of the reaction and a level 1.1 eV under the gas.", "values": [{"quantity": "energy of the saddle, from the layer and the gas apart", "eV": {"r²SCAN+rVV10": -0.26, "optB88-vdW": -0.37, "rev-vdW-DF2": 0.02}, "agreement": "The slab's 3 methods with dispersion lie on both sides of zero, and span 0.39 eV, or 150% of r²SCAN+rVV10's value."}, {"quantity": "barrier, from the bound precursor to the saddle", "eV": {"r²SCAN+rVV10": 0.7, "optB88-vdW": 0.63, "rev-vdW-DF2": 0.62}, "agreement": "The slab's 3 methods with dispersion span 0.08 eV, or 11% of r²SCAN+rVV10's value."}, {"quantity": "that top less the same reaction's on the clean face, each from its own reactants apart, in its own cell and at its own best site, which needn't be the same one", "eV": {"r²SCAN+rVV10": 3.26, "optB88-vdW": 2.54, "rev-vdW-DF2": 2.78}, "agreement": "The slab's 3 methods with dispersion agree on the sign, and span 0.72 eV, or 22% of r²SCAN+rVV10's value."}, {"quantity": "reaction energy with all the products on the surface, from the layer and the gas apart", "eV": {"r²SCAN+rVV10": -1.25, "optB88-vdW": -1.44, "rev-vdW-DF2": -0.99}, "agreement": "The slab's 3 methods with dispersion agree on the sign, and span 0.45 eV, or 36% of r²SCAN+rVV10's value."}], "states": [{"state": "the reaction's top", "energy_eV": -0.26, "lengths_Å": {"C197–H202": 1.33, "H202–Pt77": 1.88, "C197–Pt94": 3.18}, "height_of_its_Hf_above_the_undisturbed_layer's_highest_heavy_atom_Å": 0.1, "bonded_neighbours_Å": {"Pt77": "H202 1.88, 9 Pt at 2.77 to 2.91", "Pt94": "9 Pt at 2.73 to 2.80", "C197": "H201 1.09, H203 1.10, H202 1.33, N196 1.36", "H202": "C197 1.33, Pt77 1.88"}, "bader_charges_e": {"Pt77": -0.03, "Pt94": -0.06, "C197": 0.46, "H202": 0.0}, "work_function_eV": 3.82, "dipole_e_Å": 1.84}, {"state": "the products on the surface", "energy_eV": -1.25, "lengths_Å": {"C197–H202": 3.84, "H202–Pt77": 1.83, "C197–Pt94": 3.77}, "height_of_its_Hf_above_the_undisturbed_layer's_highest_heavy_atom_Å": 0.4, "bonded_neighbours_Å": {"Pt77": "H202 1.83, 9 Pt at 2.75 to 2.85", "Pt94": "9 Pt at 2.75 to 2.84", "C197": "H201 1.09, H203 1.09, N196 1.27", "H202": "Pt77 1.83, Pt78 1.86, Pt76 1.87"}, "bader_charges_e": {"Pt77": -0.04, "Pt94": -0.1, "C197": 0.72, "H202": -0.09}, "work_function_eV": 3.4, "dipole_e_Å": 2.23}], "positions_Å": {"the reaction's top": "Pt77 1.35 3.99 12.97; Pt94 -1.41 3.99 12.75; O112 -1.94 7.04 17.72; O117 0.01 6.92 16.37; Hf176 0.15 5.95 18.48; C177 1.89 4.15 20.40; N178 1.81 5.20 19.42; C179 3.13 5.77 19.21; H180 2.33 4.52 21.35; H181 2.52 3.32 20.06; H182 0.90 3.75 20.63; H183 3.84 5.00 18.87; H184 3.11 6.57 18.47; H185 3.54 6.19 20.15; C186 -2.29 4.37 19.42; N187 -1.16 5.17 19.84; C188 -1.18 5.41 21.26; H189 -3.26 4.86 19.66; H190 -2.30 3.39 19.92; H191 -2.27 4.20 18.34; H192 -1.17 4.47 21.83; H193 -0.31 5.99 21.57; H194 -2.08 5.96 21.57; C195 0.36 3.01 17.67; N196 0.14 4.27 16.98; C197 -0.08 4.14 15.64; H198 0.05 3.09 18.71; H199 -0.19 2.20 17.19; H200 1.43 2.77 17.67; H201 -0.52 5.01 15.15; H202 0.96 4.05 14.81; H203 -0.55 3.20 15.32; C204 0.60 9.18 18.45; N205 0.67 7.89 19.10; C206 1.27 8.09 20.41; H207 0.12 9.12 17.48; H208 1.60 9.62 18.32; H209 0.03 9.90 19.06; H210 0.64 8.72 21.05; H211 2.25 8.59 20.32; H212 1.43 7.14 20.92"}}, {"sort": "scission of its Hf–NMe₂ bond", "equation": "Hf(NMe₂)₄ → Hf(NMe₂)₃* + NMe₂*", "outcome": "DFT converged a saddle. On the way in between the inhibitors, the potential found no hump that lay above both its own top of the reaction and a level 1.1 eV under the gas.", "doubts": ["Some of these results are doubtful; see the notes after them."], "values": [{"quantity": "energy of the saddle, from the layer and the gas apart", "eV": {"r²SCAN+rVV10": 0.0, "optB88-vdW": -0.06, "rev-vdW-DF2": 0.38}, "agreement": "The slab's 3 methods with dispersion disagree on the sign, and span 0.44 eV."}, {"quantity": "barrier, from the bound precursor to the saddle", "eV": {"r²SCAN+rVV10": 0.96, "optB88-vdW": 0.95, "rev-vdW-DF2": 0.98}, "agreement": "The slab's 3 methods with dispersion span 0.03 eV, or 3% of r²SCAN+rVV10's value."}, {"quantity": "that top less the same reaction's on the clean face, each from its own reactants apart, in its own cell and at its own best site, which needn't be the same one", "eV": {"r²SCAN+rVV10": 3.38, "optB88-vdW": 2.61, "rev-vdW-DF2": 2.94}, "agreement": "The slab's 3 methods with dispersion agree on the sign, and span 0.77 eV, or 23% of r²SCAN+rVV10's value."}, {"quantity": "reaction energy with all the products on the surface, from the layer and the gas apart", "eV": {"r²SCAN+rVV10": -0.53, "optB88-vdW": -0.6, "rev-vdW-DF2": -0.23}, "agreement": "The slab's 3 methods with dispersion agree on the sign, and span 0.37 eV, or 70% of r²SCAN+rVV10's value."}], "states": [{"state": "the reaction's top", "energy_eV": 0.0, "lengths_Å": {"Hf176–N178": 2.57, "N178–Pt76": 2.63}, "height_of_its_Hf_above_the_undisturbed_layer's_highest_heavy_atom_Å": -0.5, "bonded_neighbours_Å": {"Pt76": "9 Pt at 2.74 to 2.98", "Hf176": "N205 2.04, N187 2.05, N196 2.08, N178 2.57, O117 2.30, O112 2.40", "N178": "C177 1.43, C179 1.45, Hf176 2.57"}, "bader_charges_e": {"Pt76": 0.06, "Hf176": 2.48, "N178": -1.09}, "work_function_eV": 3.63, "dipole_e_Å": 2.02}, {"state": "the products on the surface", "energy_eV": -0.53, "lengths_Å": {"Hf176–N178": 5.27, "N178–Pt76": 2.11}, "height_of_its_Hf_above_the_undisturbed_layer's_highest_heavy_atom_Å": 0.3, "bonded_neighbours_Å": {"Pt76": "N178 2.11, 9 Pt at 2.72 to 2.98", "Hf176": "N205 2.02, N196 2.02, N187 2.04, O117 2.20, O112 2.27", "N178": "C179 1.46, C177 1.46, Pt76 2.11, Pt78 2.12"}, "bader_charges_e": {"Pt76": 0.13, "Hf176": 2.46, "N178": -0.94}, "work_function_eV": 2.98, "dipole_e_Å": 2.62}], "notes_on_the_results": {"doubts": ["Its saddle wasn't followed down to the reactants and the products."]}}, {"sort": "an attack at the O that anchors the inhibitor, with a ligand going to the face's Pt", "equation": "[C₆H₁₅O₃Si]* + Hf(NMe₂)₄ → NMe₂* + [C₆H₁₅O₃Si]Hf(NMe₂)₃*"}], "rates": {"celsius": [150, 250, 350], "gas_pressure_Pa": 10, "log10_collisions_with_a_site_per_second": [4.1, 4.1, 4.0], "the_whole_molecule": {"vibrations": "estimated", "entropy_of_adsorption_J_per_mol_K_at_250_C_and_1_bar": -280, "desorption": {"log10_prefactor_per_second_at_250_C": 22.5, "arrhenius_activation_energy_eV_at_250_C": {"r²SCAN+rVV10": 1.03, "optB88-vdW": 1.08}, "log10_rate_constant_per_second": {"r²SCAN+rVV10": [10.2, 12.6, "at once"], "rev-vdW-DF2": ["at once", "at once", "at once"], "optB88-vdW": [9.6, 12.1, "at once"]}}, "log10_share_of_sites_taken_if_it_did_not_react": {"r²SCAN+rVV10": [-6.1, -8.5, -10.1], "rev-vdW-DF2": [-10.3, -11.9, -13.0], "optB88-vdW": [-5.5, -8.0, -9.7], "spread": [4.8, 3.9, 3.3]}}, "reactions": [{"equation": "Hf(NMe₂)₄ → C₈H₂₃HfN₄* + H*, by C–H scission", "note": "By r²SCAN+rVV10 at 250 °C its H could return within a second, so its rate holds only if that H is carried off.", "vibrations": "estimated", "over_its_transition_state_from_the_bound_molecule": {"log10_prefactor_per_second_at_250_C": 12.4, "arrhenius_activation_energy_eV_at_250_C": {"r²SCAN+rVV10": 0.74, "rev-vdW-DF2": 0.65, "optB88-vdW": 0.67}, "log10_rate_constant_per_second": {"r²SCAN+rVV10": [3.7, 5.3, 6.5], "rev-vdW-DF2": [4.7, 6.1, 7.2], "optB88-vdW": [4.5, 6.0, 7.0], "spread": [1.0, 0.8, 0.7]}}, "log10_reverse_rate_constant_per_second": {"r²SCAN+rVV10": [0.2, 2.5, 4.1], "rev-vdW-DF2": [0.0, 2.4, 4.0], "optB88-vdW": [-0.8, 1.8, 3.5], "spread": [1.0, 0.7, 0.6]}, "log10_chance_that_a_colliding_molecule_reacts_before_it_leaves": {"r²SCAN+rVV10": [-6.5, -7.2, -7.7], "rev-vdW-DF2": [-9.8, -9.9, -9.9], "optB88-vdW": [-5.1, -6.1, -6.7], "spread": [4.7, 3.8, 3.2]}, "log10_rate_per_site_per_second_if_it_were_the_only_reaction": {"r²SCAN+rVV10": [-2.4, -3.1, -3.6], "rev-vdW-DF2": [-5.7, -5.8, -5.8], "optB88-vdW": [-1.0, -2.0, -2.7], "spread": [4.7, 3.8, 3.1]}}, {"equation": "Hf(NMe₂)₄ → Hf(NMe₂)₃* + NMe₂*", "note": "By r²SCAN+rVV10 at 150 °C its product mostly falls back, so its rate rests on the assumed further step, and would be higher if that is quicker.", "vibrations": "estimated", "over_its_transition_state_from_the_bound_molecule": {"log10_prefactor_per_second_at_250_C": 11.5, "log10_rate_constant_per_second": {"r²SCAN+rVV10": [-1.4, 1.0, 2.7], "rev-vdW-DF2": [-1.7, 0.8, 2.5], "optB88-vdW": [-1.4, 1.1, 2.7], "spread": [0.3, 0.3, 0.2]}}, "log10_rate_per_site_per_second_if_it_were_the_only_reaction": {"r²SCAN+rVV10": [-11.7, -13.0, -13.9], "rev-vdW-DF2": [-15.3, -15.9, -16.2], "optB88-vdW": [-10.9, -12.4, -13.3], "spread": [4.4, 3.5, 2.9]}}, {"equation": "[C₆H₁₅O₃Si]* + Hf(NMe₂)₄ → NMe₂* + [C₆H₁₅O₃Si]Hf(NMe₂)₃*, where the inhibitor's group is in square brackets", "note": "By r²SCAN+rVV10 at 150 °C its product mostly falls back, so its rate rests on the assumed further step, and would be higher if that is quicker.", "vibrations": "estimated", "over_its_transition_state_from_the_bound_molecule": {"log10_prefactor_per_second_at_250_C": 11.8, "log10_rate_constant_per_second": {"r²SCAN+rVV10": [-2.8, 0.0, 1.9], "rev-vdW-DF2": [-4.0, -1.0, 1.1], "optB88-vdW": [-3.8, -0.8, 1.2], "spread": [1.2, 1.0, 0.8]}}, "log10_rate_per_site_per_second_if_it_were_the_only_reaction": {"r²SCAN+rVV10": [-15.5, -16.0, -16.3], "rev-vdW-DF2": [-18.1, -18.1, -18.0], "optB88-vdW": [-13.1, -14.1, -14.7], "spread": [5.0, 4.0, 3.3]}}]}}, "on_the_layer_with_one_molecule_missing": {"the_layer_alone": {"room_above_the_roomiest_site_Å": 4.1, "work_function_eV": 4.0, "dipole_e_Å": 1.68}, "binding": {"value": {"quantity": "adsorption energy of the whole precursor, which is negative where it binds", "eV": {"r²SCAN+rVV10": -3.52, "optB88-vdW": -3.09, "rev-vdW-DF2": -2.73}, "agreement": "The slab's 3 methods with dispersion agree on the sign, and span 0.79 eV, or 22% of r²SCAN+rVV10's value."}, "held_by": "bonding of its Hf to the face's Pt and bonding of its N to the face's Pt", "shortest_distances_Å": {"its N to the face's Pt": 2.09, "its Hf to the face's Pt": 2.77}, "height_of_its_Hf_above_the_undisturbed_layer's_highest_heavy_atom_Å": -2.9, "bader_charge_of_the_bound_molecule_e": 0.6}, "reactions": [{"sort": "scission of one of its C–H bonds", "equation": "Hf(NMe₂)₄ → C₈H₂₃HfN₄* + H*, by C–H scission", "outcome": "DFT converged a saddle, which in the learned potential leads from the whole precursor to the products. On the way in between the inhibitors, the potential found no hump that lay above both its own top of the reaction and a level 1.1 eV under the gas.", "values": [{"quantity": "energy of the saddle, from the layer and the gas apart", "eV": {"r²SCAN+rVV10": -2.63, "optB88-vdW": -2.15, "rev-vdW-DF2": -1.89}, "agreement": "The slab's 3 methods with dispersion agree on the sign, and span 0.74 eV, or 28% of r²SCAN+rVV10's value."}, {"quantity": "barrier, from the bound precursor to the saddle", "eV": {"r²SCAN+rVV10": 0.88, "optB88-vdW": 0.95, "rev-vdW-DF2": 0.84}, "agreement": "The slab's 3 methods with dispersion span 0.11 eV, or 12% of r²SCAN+rVV10's value."}, {"quantity": "that top less the same reaction's on the clean face, each from its own reactants apart, in its own cell and at its own best site, which needn't be the same one", "eV": {"r²SCAN+rVV10": 0.89, "optB88-vdW": 0.76, "rev-vdW-DF2": 0.87}, "agreement": "The slab's 3 methods with dispersion agree on the sign, and span 0.13 eV, or 15% of r²SCAN+rVV10's value."}, {"quantity": "reaction energy with all the products on the surface, from the layer and the gas apart", "eV": {"r²SCAN+rVV10": -3.51, "optB88-vdW": -2.99, "rev-vdW-DF2": -2.71}, "agreement": "The slab's 3 methods with dispersion agree on the sign, and span 0.80 eV, or 23% of r²SCAN+rVV10's value."}], "states": [{"state": "the reaction's top", "energy_eV": -2.63, "lengths_Å": {"C172–H177": 1.46, "H177–Pt89": 2.15, "C172–Pt93": 2.88}, "height_of_its_Hf_above_the_undisturbed_layer's_highest_heavy_atom_Å": -2.9, "bonded_neighbours_Å": {"Pt89": "9 Pt at 2.72 to 2.89", "Pt93": "N171 2.13, 9 Pt at 2.75 to 2.93, Hf151 3.42", "C172": "H176 1.08, H178 1.10, N171 1.44, Pt88 2.33", "H177": "Pt88 1.68"}, "bader_charges_e": {"Pt89": -0.08, "Pt93": 0.14, "C172": 0.25, "H177": 0.06}, "work_function_eV": 3.84, "dipole_e_Å": 1.83}, {"state": "the products on the surface", "energy_eV": -3.51, "lengths_Å": {"C172–H177": 2.9, "H177–Pt89": 1.77, "C172–Pt93": 2.81}, "height_of_its_Hf_above_the_undisturbed_layer's_highest_heavy_atom_Å": -2.9, "bonded_neighbours_Å": {"Pt89": "H177 1.77, 9 Pt at 2.73 to 2.85", "Pt93": "N171 2.11, 9 Pt at 2.71 to 2.92, Hf151 3.44", "C172": "H176 1.09, H178 1.09, N171 1.46, Pt88 2.08", "H177": "Pt84 1.70, Pt89 1.77"}, "bader_charges_e": {"Pt89": -0.04, "Pt93": 0.16, "C172": 0.26, "H177": -0.03}, "work_function_eV": 3.88, "dipole_e_Å": 1.79}], "positions_Å": {"the reaction's top": "Pt88 8.41 1.56 12.88; Pt89 9.75 4.05 12.77; Pt93 11.15 1.52 12.94; Pt95 11.15 -3.27 12.99; Hf151 10.98 -1.01 15.23; C152 13.92 -0.35 16.17; N153 12.58 -0.80 16.49; C154 12.56 -1.33 17.84; H155 14.64 -1.18 16.17; H156 14.26 0.39 16.91; H157 13.95 0.11 15.18; H158 12.73 -0.53 18.59; H159 11.62 -1.82 18.07; H160 13.37 -2.07 17.98; C161 12.57 -3.74 15.57; N162 11.26 -3.28 15.09; C163 10.26 -4.20 15.65; H164 12.77 -4.76 15.22; H165 12.56 -3.74 16.67; H166 13.37 -3.08 15.22; H167 10.29 -4.11 16.75; H168 9.26 -3.97 15.30; H169 10.50 -5.24 15.38; C170 11.42 2.26 15.79; N171 10.61 1.33 14.99; C172 9.21 1.65 15.06; H173 12.47 1.99 15.71; H174 11.30 3.29 15.45; H175 11.12 2.19 16.84; H176 8.59 0.78 15.26; H177 8.79 2.66 14.10; H178 8.99 2.44 15.78; C179 9.51 -0.31 17.77; N180 9.44 -1.15 16.59; C181 8.26 -1.99 16.63; H182 10.42 0.29 17.78; H183 9.50 -0.91 18.69; H184 8.66 0.38 17.82; H185 7.99 -2.37 15.64; H186 7.39 -1.43 17.01; H187 8.39 -2.85 17.29"}}], "not_searched": ["No further reaction was searched, since in the learned potential the precursor reacts freely with the face itself."], "note_on_the_rates": "The bound precursor hardly leaves at these temperatures, so its metal is taken up however slowly it then reacts.", "rates": {"celsius": [150, 250, 350], "gas_pressure_Pa": 10, "log10_collisions_with_a_site_per_second": [4.1, 4.1, 4.0], "the_whole_molecule": {"vibrations": "estimated", "entropy_of_adsorption_J_per_mol_K_at_250_C_and_1_bar": -324, "desorption": {"log10_prefactor_per_second_at_250_C": 24.8, "arrhenius_activation_energy_eV_at_250_C": {"r²SCAN+rVV10": 3.44, "rev-vdW-DF2": 2.66, "optB88-vdW": 3.02}, "log10_rate_constant_per_second": {"r²SCAN+rVV10": [-16.3, -8.4, -3.1], "rev-vdW-DF2": [-6.9, -0.9, 3.2], "optB88-vdW": [-11.2, -4.3, 0.3], "spread": [9.4, 7.5, 6.3]}}, "log10_share_of_sites_taken_if_it_did_not_react": {"r²SCAN+rVV10": [0.0, 0.0, 0.0], "rev-vdW-DF2": [0.0, 0.0, -0.1], "optB88-vdW": [0.0, 0.0, 0.0], "spread": [0.0, 0.0, 0.1]}}, "reactions": [{"equation": "Hf(NMe₂)₄ → C₈H₂₃HfN₄* + H*, by C–H scission", "note": "By r²SCAN+rVV10 at 150 °C its H could return within a second, so its rate holds only if that H is carried off.", "vibrations": "estimated", "over_its_transition_state_from_the_bound_molecule": {"log10_prefactor_per_second_at_250_C": 13.3, "arrhenius_activation_energy_eV_at_250_C": {"r²SCAN+rVV10": 0.84, "rev-vdW-DF2": 0.8, "optB88-vdW": 0.9}, "log10_rate_constant_per_second": {"r²SCAN+rVV10": [3.3, 5.2, 6.5], "rev-vdW-DF2": [3.8, 5.6, 6.8], "optB88-vdW": [2.5, 4.6, 6.0], "spread": [1.3, 1.0, 0.8]}}, "log10_reverse_rate_constant_per_second": {"r²SCAN+rVV10": [2.1, 4.1, 5.5], "rev-vdW-DF2": [2.7, 4.7, 6.0], "optB88-vdW": [2.5, 4.5, 5.8], "spread": [0.6, 0.6, 0.5]}, "log10_chance_that_a_colliding_molecule_reacts_before_it_leaves": {"r²SCAN+rVV10": [0.0, 0.0, 0.0], "rev-vdW-DF2": [0.0, 0.0, 0.0], "optB88-vdW": [0.0, 0.0, 0.0], "spread": [0.0, 0.0, 0.0]}, "log10_rate_per_site_per_second": {"r²SCAN+rVV10": [3.2, 4.1, 4.0], "rev-vdW-DF2": [3.6, 4.1, 4.0], "optB88-vdW": [2.5, 4.0, 4.0], "spread": [1.1, 0.1, 0.0]}}]}}, "run_times": ["annealing of the layer with the learned potential PET-MAD and D3(BJ), 2 runs (150 to 175 atoms): 250 to 508 s each on 16 vCPUs (AMD EPYC, Intel Xeon).", "search for the precursor's poses on the layer with the learned potential PET-MAD and D3(BJ), 2 runs (187 to 212 atoms): 920 to 1,411 s each on 16 vCPUs (AMD EPYC, Intel Xeon).", "search for the precursor's reaction in the layer with the learned potential PET-MAD and D3(BJ), 4 runs (187 to 212 atoms): 2,902 to 5,156 s each on 16 vCPUs (AMD EPYC, Intel Xeon).", "r²SCAN+rVV10 relaxation of a molecule in the DFT code, with the learned potential PET-MAD choosing the steps (37 atoms): 141 s on 16 vCPUs (AMD EPYC).", "r²SCAN+rVV10 single point of a molecule in the DFT code, with a search for lower electronic states (37 atoms): 52 s on 16 vCPUs (AMD EPYC).", "r²SCAN+rVV10 relaxation, with the learned potential PET-MAD choosing the steps, 16 runs (150 to 212 atoms): 282 to 3,272 s each on 16 vCPUs (AMD EPYC, Intel Xeon).", "anneals by molecular dynamics, and relaxations with a learned potential, and not DFT, 9 runs (187 to 212 atoms): 154 to 201 s each on one shared H100.", "a run of the DFT code that needed more memory, 24 runs (187 to 212 atoms): 354 to 4,418 s each on 16 vCPUs (AMD EPYC, Intel Xeon).", "r²SCAN+rVV10 single point, with a search for lower electronic states, 10 runs (187 to 212 atoms): 1,501 to 4,635 s each on 32 vCPUs (AMD EPYC, Intel Xeon).", "r²SCAN+rVV10 single point, with a search for lower electronic states, 2 runs (150 to 175 atoms): 2,181 to 5,242 s each on 16 vCPUs (AMD EPYC, Intel Xeon).", "r²SCAN+rVV10 search for a saddle in the DFT code, with the learned potential PET-MAD choosing the steps, 7 runs (187 to 212 atoms): 501 to 4,868 s each on 16 vCPUs (AMD EPYC, Intel Xeon).", "rev-vdW-DF2 single point, with a search for lower electronic states, 5 runs (150 to 187 atoms): 1,036 to 7,662 s each on 16 vCPUs (AMD EPYC, Intel Xeon).", "optB88-vdW single point, with a search for lower electronic states, 5 runs (150 to 187 atoms): 1,047 to 2,079 s each on 16 vCPUs (AMD EPYC, Intel Xeon).", "rev-vdW-DF2 single point of a molecule in the DFT code, with a search for lower electronic states (37 atoms): 38 s on 16 vCPUs (AMD EPYC).", "optB88-vdW single point of a molecule in the DFT code, with a search for lower electronic states (37 atoms): 36 s on 16 vCPUs (AMD EPYC).", "rev-vdW-DF2 single point, with a search for lower electronic states, 7 runs (212 atoms): 633 to 2,951 s each on 32 vCPUs (AMD EPYC, Intel Xeon).", "optB88-vdW single point, with a search for lower electronic states, 7 runs (212 atoms): 559 to 1,164 s each on 32 vCPUs (AMD EPYC, Intel Xeon)."]}